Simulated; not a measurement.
{"formula": "La4GaGe2", "space_group": "I-42d", "property": "magnetic ground state among collinear orders", "method": {"name": "r²SCAN", "program": "dft", "known_error": "On metals with no moment on V to Ni or in an f shell in our tests, it told rightly whether a magnet has a net moment or is an antiferromagnet in 4 of 7, gave moments to 7 of 18 that have no magnetic order, and made weak magnets' moments several times too large. Its competing phases and elements may have used any of our builds. Put on one zero, their energies agreed within 0.13 meV per atom in nine of ten, but about one magnetic run in fifty ended in another state."}, "structure": {"cell": {"a": 9.379, "c": 9.41}, "sites": [["La", "16e", 0.0698, 0.18, 0.3087], ["Ga", "4a", 0, 0, 0], ["Ge", "8d", 0.374, 0.25, 0.125]], "relaxed_in": "r²SCAN", "starting_structure": "a calculated one from the Alexandria database"}, "values": {"magnetic_order": "none", "kind_of_order_is_decided_in_this_method": true, "net_moment_μB_per_formula_unit": 0.0}, "ground_state": {"method": "r²SCAN", "program": "dft", "energy_above_hull_meV_per_atom": 54}, "notes_on_the_results": {"notes": ["No lower state came from starting with parallel or opposed spins. The first, coarse run had moments, which died in the relaxation."]}}